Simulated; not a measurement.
{"material": "amorphous La₀.₉Hf₀.₁O₁.₅₅ on SiGe", "family": "amorphous insulators on silicon, germanium and other cubic channels", "design": {"channel": "SiGe", "host": "La", "guest": "Hf", "share": 0.1, "nitrogen": 0}, "what": "one periodic stack of amorphous La₀.₉Hf₀.₁O₁.₅₅ and SiGe(001), with two interfaces", "formula": "Hf4La36Ge44O78Si44", "method": "A stack is periodic, with two abrupt interfaces on SiGe(001), and has no native oxide, interlayer, hydrogen or fixed charge. The insulator has just enough extra anions to take the electrons of the faces' cut bonds. The channel is an unstrained, ordered cell of eight atoms, and not a random alloy. The insulator was melted and quenched between the faces by the learned potential PET-MAD, with every mass set to 25 u, under restraints that keep the channel whole, its back bonds free of anions, the anions apart and the film unpolarised. Then r²SCAN relaxed it for up to about eight steps at one k-point, with the channel's inner planes held, and lined up the two sides by the potentials at their atoms. The insulator's edges are medians over 6 cells of the glass alone, which PET-MAD quenched and r²SCAN relaxed. They are from PBE0 with 1/ε∞ of exact exchange, in one snapshot of PET-MAD's zero-point and 300 K vibrations. The channel's edges are HSE06's at r²SCAN's lattice, with the valence edge raised as spin–orbit coupling raises r²SCAN's. The code is our DFT code, but for the channel's lattice and spin–orbit shift and the glass's ε∞, which are VASP's.", "check_against_measurements": {"summary": "This method failed its check, against internal photoemission from one group on 12 channels and photoemission from seven groups on silicon. Between channels, a change in the insulator's conduction edge over the channel's valence edge was 0.68 eV off (root mean square), where 0.5 was allowed and predicting no change gives 0.70. A change of insulator was 0.69 eV off for electrons, against 0.64, and 0.87 for holes, against 0.92. Without silica, both were about twice as far off as predicting no change. Against internal photoemission, the conduction edges of insulators other than silica lay 0.5 eV too low on silicon, on average, and 0.5 eV too high on germanium. Barriers for holes were 0.7 eV too high on average, and Al₂O₃'s and HfO₂'s on silicon 0.9 to 2.3 eV too high. Nine of the alloy channels weren't compared, SiGe among them. The channel's gap, which the barrier for electrons subtracts, is unchecked, as are the density, the permittivity and the bonds.", "properties": {}}, "caveats": ["The potential feels no long-range field, and it sets where the ions near the interface end up, and so the interface's dipole. Melting eight pairs again in r²SCAN moved their mean barriers by up to 0.7 eV, and the standard errors leave that out.", "A stack has a gap if r²SCAN gives it over 0.3 eV at its one k-point. The others are averaged in, and the mean is unsound if they are the majority.", "By our own rule, a cell is partly crystallised if its cations' strongest Bragg peak is over half a perfect crystal's. Glassy ones have 0.15 to 0.4 of it, and some lie between.", "The hybrid's gaps of these glasses can miss those of real films by about 2 eV either way. Silica's is 9.9 eV against a measured 8.9 (Afanas'ev and Stesmans, 2000)."], "this_stack": {"electron_barrier_ev": 2.314, "hole_barrier_ev": 1.964, "r2scan_gap_at_one_k_point_ev": 1.119}, "mean_of_all_stacks": {"electron_barrier_ev": 2.165, "hole_barrier_ev": 2.112, "percent_with_a_gap": 80.0}, "partly_crystallised": false, "strongest_bragg_peak_of_the_cations": 0.324, "mean_atom_of_the_channel_faces": {"bonds_to_insulator_anions": 2.0, "bonds_to_insulator_cations": 0.0, "bonds_along_the_face": 0.0, "share_with_under_four_bonds": 0.0}, "largest_force_left_ev_angstrom": 0.136, "quench_ps": 13.8, "structure_from_learned_potential": {"lattice_angstrom": [[11.106, 0.0, 0.0], [0.0, 11.106, 0.0], [0.0, 0.0, 31.811]], "sites_fractional": [["Si", 0.9912, 0.977, 0.4375], ["Ge", 0.2514, 0.2789, 0.4335], ["Si", 0.0215, 0.5294, 0.4344], ["Ge", 0.2357, 0.7364, 0.4369], ["Si", 0.5171, 0.0229, 0.4375], ["Ge", 0.7288, 0.2378, 0.4367], ["Si", 0.4797, 0.4679, 0.4412], ["Ge", 0.7682, 0.778, 0.4375], ["Si", 0.119, 0.3904, 0.3897], ["Ge", 0.3757, 0.1294, 0.3946], ["Si", 0.1194, 0.8714, 0.3916], ["Ge", 0.3863, 0.6215, 0.397], ["Si", 0.6141, 0.3743, 0.3931], ["Ge", 0.8854, 0.1271, 0.3965], ["Si", 0.6197, 0.8818, 0.3941], ["Ge", 0.8772, 0.6322, 0.3929], ["Si", 0.0035, 0.2517, 0.3501], ["Ge", 0.2473, 0.0013, 0.3505], ["Si", 0.0021, 0.7492, 0.3477], ["Ge", 0.2537, 0.5076, 0.3488], ["Si", 0.5002, 0.2484, 0.3488], ["Ge", 0.7505, 0.0048, 0.3507], ["Si", 0.5045, 0.7496, 0.3511], ["Ge", 0.7454, 0.5012, 0.3509], ["Si", 0.1223, 0.125, 0.3055], ["Ge", 0.3778, 0.375, 0.3055], ["Si", 0.1223, 0.625, 0.3055], ["Ge", 0.3778, 0.875, 0.3055], ["Si", 0.6223, 0.125, 0.3055], ["Ge", 0.8778, 0.375, 0.3055], ["Si", 0.6223, 0.625, 0.3055], ["Ge", 0.8778, 0.875, 0.3055], ["Si", 0.0027, 0.0, 0.2618], ["Ge", 0.2472, 0.25, 0.2618], ["Si", 0.0027, 0.5, 0.2618], ["Ge", 0.2472, 0.75, 0.2618], ["Si", 0.5027, 0.0, 0.2618], ["Ge", 0.7472, 0.25, 0.2618], ["Si", 0.5027, 0.5, 0.2618], ["Ge", 0.7472, 0.75, 0.2618], ["Si", 0.1223, 0.375, 0.2182], ["Ge", 0.3778, 0.125, 0.2182], ["Si", 0.1223, 0.875, 0.2182], ["Ge", 0.3778, 0.625, 0.2182], ["Si", 0.6223, 0.375, 0.2182], ["Ge", 0.8778, 0.125, 0.2182], ["Si", 0.6223, 0.875, 0.2182], ["Ge", 0.8778, 0.625, 0.2182], ["Si", 0.0027, 0.25, 0.1746], ["Ge", 0.2472, 0.0, 0.1746], ["Si", 0.0027, 0.75, 0.1746], ["Ge", 0.2472, 0.5, 0.1746], ["Si", 0.5027, 0.25, 0.1746], ["Ge", 0.7472, 0.0, 0.1746], ["Si", 0.5027, 0.75, 0.1746], ["Ge", 0.7472, 0.5, 0.1746], ["Si", 0.1223, 0.125, 0.1309], ["Ge", 0.3778, 0.375, 0.1309], ["Si", 0.1223, 0.625, 0.1309], ["Ge", 0.3778, 0.875, 0.1309], ["Si", 0.6223, 0.125, 0.1309], ["Ge", 0.8778, 0.375, 0.1309], ["Si", 0.6223, 0.625, 0.1309], ["Ge", 0.8778, 0.875, 0.1309], ["Si", 0.9981, 0.005, 0.0866], ["Ge", 0.2485, 0.245, 0.0876], ["Si", 0.0014, 0.5015, 0.0858], ["Ge", 0.2429, 0.7528, 0.0849], ["Si", 0.4971, 0.0043, 0.0867], ["Ge", 0.7433, 0.2542, 0.0834], ["Si", 0.5059, 0.4975, 0.0857], ["Ge", 0.7517, 0.745, 0.0883], ["Si", 0.1173, 0.3645, 0.0454], ["Ge", 0.3745, 0.127, 0.0396], ["Si", 0.1089, 0.8793, 0.0413], ["Ge", 0.3821, 0.6263, 0.0438], ["Si", 0.6165, 0.3751, 0.0355], ["Ge", 0.8781, 0.1307, 0.04], ["Si", 0.6187, 0.8692, 0.0494], ["Ge", 0.8833, 0.6308, 0.0403], ["Si", 0.0215, 0.2348, 0.9955], ["Ge", 0.2211, 0.0159, 0.9968], ["Si", 0.9699, 0.7839, 0.9942], ["Ge", 0.2608, 0.4769, 0.0061], ["Si", 0.4655, 0.2708, 0.9916], ["Ge", 0.7436, 0.9859, 0.0051], ["Si", 0.5252, 0.7373, 0.0023], ["Ge", 0.7401, 0.5262, 0.994], ["O", 0.997, 0.2826, 0.7568], ["O", 0.4522, 0.9739, 0.4795], ["O", 0.3049, 0.9043, 0.7245], ["La", 0.1094, 0.8326, 0.7302], ["O", 0.498, 0.1628, 0.5478], ["La", 0.6217, 0.8429, 0.8134], ["O", 0.2426, 0.6457, 0.7391], ["O", 0.0754, 0.5103, 0.7979], ["La", 0.7813, 0.9066, 0.9068], ["O", 0.1361, 0.0846, 0.8535], ["O", 0.3051, 0.8454, 0.8727], ["O", 0.8763, 0.7196, 0.64], ["La", 0.2984, 0.9908, 0.8137], ["O", 0.4861, 0.2082, 0.9468], ["La", 0.7421, 0.066, 0.5275], ["O", 0.1838, 0.2447, 0.482], ["La", 0.5868, 0.1801, 0.819], ["O", 0.8933, 0.8418, 0.8407], ["La", 0.7663, 0.0094, 0.7129], ["O", 0.882, 0.8876, 0.4563], ["La", 0.4859, 0.3694, 0.5545], ["O", 0.8716, 0.4488, 0.5601], ["O", 0.6174, 0.3286, 0.6072], ["O", 0.7177, 0.7202, 0.4864], ["O", 0.742, 0.4315, 0.6777], ["O", 0.2606, 0.9541, 0.9478], ["O", 0.144, 0.8297, 0.8035], ["La", 0.4639, 0.9966, 0.9197], ["O", 0.7508, 0.2857, 0.4894], ["O", 0.9565, 0.4672, 0.474], ["O", 0.4199, 0.1244, 0.8616], ["O", 0.5801, 0.3185, 0.7585], ["O", 0.1179, 0.6278, 0.4535], ["O", 0.9757, 0.0086, 0.7428], ["La", 0.7928, 0.3143, 0.7376], ["La", 0.7825, 0.7704, 0.5793], ["La", 0.9031, 0.6378, 0.8055], ["O", 0.4058, 0.5763, 0.8988], ["O", 0.7844, 0.1341, 0.593], ["O", 0.1162, 0.6452, 0.8775], ["La", 0.0844, 0.8636, 0.8771], ["O", 0.697, 0.6433, 0.8334], ["La", 0.3934, 0.0951, 0.7142], ["O", 0.1821, 0.9843, 0.5689], ["O", 0.5966, 0.8191, 0.8877], ["O", 0.6207, 0.6406, 0.9808], ["La", 0.8351, 0.339, 0.6205], ["La", 0.7627, 0.5017, 0.5051], ["O", 0.4193, 0.4904, 0.6213], ["La", 0.2271, 0.3482, 0.6283], ["La", 0.5665, 0.1125, 0.6183], ["La", 0.145, 0.308, 0.8119], ["O", 0.2145, 0.1356, 0.761], ["O", 0.4596, 0.7143, 0.792], ["La", 0.0236, 0.5068, 0.9209], ["Hf", 0.4985, 0.6471, 0.6082], ["O", 0.7794, 0.5095, 0.7644], ["O", 0.6661, 0.0124, 0.9574], ["La", 0.0778, 0.3929, 0.5348], ["La", 0.2994, 0.1139, 0.5239], ["O", 0.1441, 0.0465, 0.6671], ["La", 0.4476, 0.7483, 0.7211], ["La", 0.5665, 0.5062, 0.7914], ["O", 0.7601, 0.1228, 0.7714], ["La", 0.9928, 0.0707, 0.6105], ["La", 0.3816, 0.3593, 0.8898], ["La", 0.2582, 0.6352, 0.8167], ["O", 0.3728, 0.3742, 0.4547], ["O", 0.3971, 0.7689, 0.5801], ["O", 0.977, 0.6972, 0.5617], ["O", 0.9534, 0.0262, 0.9037], ["O", 0.1707, 0.3095, 0.6963], ["O", 0.7094, 0.0279, 0.8501], ["O", 0.9036, 0.9404, 0.5556], ["O", 0.9581, 0.6783, 0.7367], ["O", 0.1875, 0.5388, 0.9616], ["Hf", 0.0456, 0.1836, 0.8993], ["O", 0.6805, 0.8228, 0.7388], ["O", 0.6311, 0.109, 0.452], ["O", 0.3683, 0.3791, 0.979], ["O", 0.6388, 0.1518, 0.6867], ["O", 0.0437, 0.2571, 0.5905], ["O", 0.6329, 0.9073, 0.5514], ["O", 0.542, 0.5068, 0.4849], ["O", 0.4022, 0.2306, 0.6524], ["O", 0.9979, 0.4926, 0.6572], ["O", 0.7974, 0.5236, 0.9415], ["O", 0.4495, 0.9698, 0.6564], ["La", 0.6134, 0.5984, 0.8978], ["O", 0.321, 0.4268, 0.8204], ["La", 0.537, 0.3812, 0.6784], ["La", 0.4974, 0.7841, 0.5135], ["O", 0.9493, 0.2448, 0.8533], ["O", 0.2903, 0.3, 0.5585], ["O", 0.1473, 0.7419, 0.6489], ["O", 0.2769, 0.7842, 0.488], ["O", 0.1196, 0.136, 0.9762], ["La", 0.0778, 0.8429, 0.5248], ["Hf", 0.0352, 0.6313, 0.6193], ["Hf", 0.0728, 0.1592, 0.7157], ["O", 0.9775, 0.297, 0.952], ["O", 0.5682, 0.3981, 0.8577], ["O", 0.9168, 0.1733, 0.6773], ["O", 0.6055, 0.7189, 0.6487], ["O", 0.0719, 0.0097, 0.4776], ["O", 0.4903, 0.0224, 0.7801], ["La", 0.2891, 0.7162, 0.9314], ["O", 0.6081, 0.6189, 0.5611], ["O", 0.4582, 0.8068, 0.9649], ["La", 0.0944, 0.5021, 0.7239], ["O", 0.0234, 0.7437, 0.949], ["La", 0.7612, 0.6398, 0.6993], ["La", 0.909, 0.0574, 0.8163], ["La", 0.2748, 0.9007, 0.6304], ["O", 0.1594, 0.3317, 0.8899], ["O", 0.1453, 0.515, 0.5865], ["O", 0.8528, 0.8713, 0.9839], ["O", 0.5411, 0.5629, 0.7184]]}, "structure_after_r2scan": {"lattice_angstrom": [[11.106, 0.0, 0.0], [0.0, 11.106, 0.0], [0.0, 0.0, 31.811]], "sites_fractional": [["Si", 0.9913, 0.9776, 0.4363], ["Ge", 0.252, 0.2811, 0.4335], ["Si", 0.0204, 0.5274, 0.4345], ["Ge", 0.2355, 0.7331, 0.4361], ["Si", 0.5155, 0.0199, 0.4369], ["Ge", 0.725, 0.2351, 0.4358], ["Si", 0.4786, 0.4701, 0.4401], ["Ge", 0.7695, 0.7779, 0.4375], ["Si", 0.1189, 0.3886, 0.3897], ["Ge", 0.3737, 0.1295, 0.3951], ["Si", 0.1194, 0.8694, 0.3914], ["Ge", 0.3853, 0.622, 0.3959], ["Si", 0.6131, 0.3728, 0.3927], ["Ge", 0.8847, 0.1291, 0.3965], ["Si", 0.62, 0.8796, 0.3939], ["Ge", 0.8772, 0.6321, 0.3931], ["Si", 0.0029, 0.2518, 0.3495], ["Ge", 0.2472, 0.0002, 0.3503], ["Si", 0.0016, 0.7485, 0.3474], ["Ge", 0.2525, 0.5061, 0.3484], ["Si", 0.4981, 0.2473, 0.3485], ["Ge", 0.7509, 0.0041, 0.3506], ["Si", 0.5043, 0.7495, 0.3503], ["Ge", 0.7455, 0.5003, 0.3507], ["Si", 0.1223, 0.125, 0.3055], ["Ge", 0.3778, 0.375, 0.3055], ["Si", 0.1223, 0.625, 0.3055], ["Ge", 0.3778, 0.875, 0.3055], ["Si", 0.6223, 0.125, 0.3055], ["Ge", 0.8778, 0.375, 0.3055], ["Si", 0.6223, 0.625, 0.3055], ["Ge", 0.8778, 0.875, 0.3055], ["Si", 0.0027, 0.0, 0.2618], ["Ge", 0.2472, 0.25, 0.2618], ["Si", 0.0027, 0.5, 0.2618], ["Ge", 0.2472, 0.75, 0.2618], ["Si", 0.5027, 0.0, 0.2618], ["Ge", 0.7472, 0.25, 0.2618], ["Si", 0.5027, 0.5, 0.2618], ["Ge", 0.7472, 0.75, 0.2618], ["Si", 0.1223, 0.375, 0.2182], ["Ge", 0.3778, 0.125, 0.2182], ["Si", 0.1223, 0.875, 0.2182], ["Ge", 0.3778, 0.625, 0.2182], ["Si", 0.6223, 0.375, 0.2182], ["Ge", 0.8778, 0.125, 0.2182], ["Si", 0.6223, 0.875, 0.2182], ["Ge", 0.8778, 0.625, 0.2182], ["Si", 0.0027, 0.25, 0.1746], ["Ge", 0.2472, 0.0, 0.1746], ["Si", 0.0027, 0.75, 0.1746], ["Ge", 0.2472, 0.5, 0.1746], ["Si", 0.5027, 0.25, 0.1746], ["Ge", 0.7472, 0.0, 0.1746], ["Si", 0.5027, 0.75, 0.1746], ["Ge", 0.7472, 0.5, 0.1746], ["Si", 0.1223, 0.125, 0.1309], ["Ge", 0.3778, 0.375, 0.1309], ["Si", 0.1223, 0.625, 0.1309], ["Ge", 0.3778, 0.875, 0.1309], ["Si", 0.6223, 0.125, 0.1309], ["Ge", 0.8778, 0.375, 0.1309], ["Si", 0.6223, 0.625, 0.1309], ["Ge", 0.8778, 0.875, 0.1309], ["Si", 0.9999, 0.0032, 0.0872], ["Ge", 0.2499, 0.2442, 0.0882], ["Si", 0.0032, 0.4997, 0.0866], ["Ge", 0.245, 0.7512, 0.0858], ["Si", 0.5, 0.0018, 0.0877], ["Ge", 0.7457, 0.2519, 0.0841], ["Si", 0.5064, 0.4967, 0.0862], ["Ge", 0.7556, 0.7419, 0.0891], ["Si", 0.1194, 0.3644, 0.0458], ["Ge", 0.3792, 0.1253, 0.0416], ["Si", 0.1145, 0.8782, 0.0424], ["Ge", 0.3824, 0.6254, 0.0444], ["Si", 0.6202, 0.3738, 0.0368], ["Ge", 0.8808, 0.1281, 0.0407], ["Si", 0.6236, 0.8673, 0.0509], ["Ge", 0.8895, 0.63, 0.0409], ["Si", 0.0269, 0.2301, 0.997], ["Ge", 0.2294, 0.0143, 0.9992], ["Si", 0.9785, 0.7822, 0.9951], ["Ge", 0.2622, 0.4763, 0.0065], ["Si", 0.4694, 0.2695, 0.9948], ["Ge", 0.7524, 0.9784, 0.0068], ["Si", 0.5306, 0.7346, 0.0046], ["Ge", 0.7439, 0.5237, 0.9968], ["O", 0.988, 0.2307, 0.7655], ["O", 0.4503, 0.9679, 0.4781], ["O", 0.3124, 0.8824, 0.708], ["La", 0.1153, 0.834, 0.7298], ["O", 0.485, 0.1602, 0.5457], ["La", 0.6304, 0.8337, 0.8139], ["O", 0.2509, 0.6491, 0.7431], ["O", 0.0794, 0.4945, 0.7905], ["La", 0.7845, 0.9149, 0.9059], ["O", 0.1365, 0.086, 0.8516], ["O", 0.2907, 0.8181, 0.8731], ["O", 0.8682, 0.7372, 0.6376], ["La", 0.2987, 0.9878, 0.8168], ["O", 0.4931, 0.2068, 0.9503], ["La", 0.7541, 0.0614, 0.5242], ["O", 0.1808, 0.248, 0.4811], ["La", 0.5872, 0.1685, 0.819], ["O", 0.8864, 0.8416, 0.8393], ["La", 0.7639, 0.99, 0.7116], ["O", 0.8792, 0.8923, 0.4554], ["La", 0.4788, 0.363, 0.5527], ["O", 0.8702, 0.449, 0.5608], ["O", 0.616, 0.3224, 0.6041], ["O", 0.7239, 0.7181, 0.4867], ["O", 0.7344, 0.4154, 0.6789], ["O", 0.2766, 0.9561, 0.9508], ["O", 0.1447, 0.832, 0.8028], ["La", 0.477, 0.0014, 0.9228], ["O", 0.7481, 0.283, 0.4883], ["O", 0.9562, 0.4669, 0.4746], ["O", 0.4214, 0.1143, 0.8644], ["O", 0.5921, 0.3048, 0.7605], ["O", 0.1192, 0.6243, 0.4529], ["O", 0.9717, 0.9929, 0.7376], ["La", 0.7968, 0.2999, 0.7379], ["La", 0.7866, 0.768, 0.5738], ["La", 0.9097, 0.6305, 0.8061], ["O", 0.4112, 0.5705, 0.9039], ["O", 0.787, 0.1263, 0.5909], ["O", 0.0667, 0.6288, 0.8692], ["La", 0.0759, 0.8473, 0.8759], ["O", 0.7064, 0.6323, 0.8352], ["La", 0.4029, 0.0736, 0.7106], ["O", 0.1807, 0.9747, 0.568], ["O", 0.6035, 0.8126, 0.8895], ["O", 0.626, 0.6372, 0.9844], ["La", 0.8315, 0.3317, 0.6209], ["La", 0.7604, 0.497, 0.5058], ["O", 0.415, 0.4778, 0.6186], ["La", 0.226, 0.3243, 0.6299], ["La", 0.571, 0.1063, 0.6139], ["La", 0.1445, 0.3057, 0.8115], ["O", 0.2199, 0.1083, 0.7559], ["O", 0.4669, 0.702, 0.7967], ["La", 0.0215, 0.4976, 0.9214], ["Hf", 0.4983, 0.6319, 0.6075], ["O", 0.7862, 0.4998, 0.763], ["O", 0.6726, 0.0118, 0.9605], ["La", 0.0765, 0.3925, 0.5374], ["La", 0.2921, 0.1096, 0.5223], ["O", 0.1433, 0.0467, 0.6644], ["La", 0.4567, 0.7295, 0.7233], ["La", 0.5744, 0.4946, 0.7932], ["O", 0.7545, 0.0997, 0.7708], ["La", 0.9918, 0.0608, 0.6101], ["La", 0.3841, 0.3584, 0.8911], ["La", 0.2624, 0.6314, 0.8167], ["O", 0.3725, 0.3769, 0.4545], ["O", 0.3987, 0.7544, 0.5793], ["O", 0.9861, 0.6936, 0.5609], ["O", 0.9682, 0.0154, 0.9075], ["O", 0.1496, 0.3127, 0.6992], ["O", 0.706, 0.029, 0.8535], ["O", 0.9069, 0.9359, 0.5517], ["O", 0.9625, 0.6799, 0.7372], ["O", 0.1916, 0.5347, 0.9612], ["Hf", 0.047, 0.1776, 0.8988], ["O", 0.6811, 0.8053, 0.7395], ["O", 0.6307, 0.1046, 0.4512], ["O", 0.37, 0.3748, 0.9825], ["O", 0.6319, 0.1315, 0.6856], ["O", 0.0393, 0.2478, 0.5897], ["O", 0.6361, 0.9089, 0.5491], ["O", 0.5401, 0.5131, 0.4835], ["O", 0.396, 0.2234, 0.6549], ["O", 0.9571, 0.5115, 0.6617], ["O", 0.7997, 0.5171, 0.9446], ["O", 0.4499, 0.9698, 0.6456], ["La", 0.6186, 0.5958, 0.8989], ["O", 0.3227, 0.423, 0.8228], ["La", 0.5332, 0.3722, 0.679], ["La", 0.4984, 0.78, 0.514], ["O", 0.9438, 0.2371, 0.8558], ["O", 0.2809, 0.2974, 0.5578], ["O", 0.1393, 0.7242, 0.6534], ["O", 0.2795, 0.7768, 0.4872], ["O", 0.1286, 0.1338, 0.9802], ["La", 0.0825, 0.8391, 0.5227], ["Hf", 0.024, 0.6294, 0.6207], ["Hf", 0.072, 0.1484, 0.7148], ["O", 0.9794, 0.2874, 0.9534], ["O", 0.5687, 0.3908, 0.86], ["O", 0.9165, 0.174, 0.677], ["O", 0.5852, 0.6911, 0.6551], ["O", 0.0742, 0.0099, 0.4759], ["O", 0.4859, 0.0063, 0.7808], ["La", 0.2982, 0.717, 0.9348], ["O", 0.6141, 0.6156, 0.5612], ["O", 0.4675, 0.8048, 0.9668], ["La", 0.1036, 0.5181, 0.7195], ["O", 0.0376, 0.7398, 0.9512], ["La", 0.7766, 0.6243, 0.6976], ["La", 0.9181, 0.0564, 0.8118], ["La", 0.2765, 0.8837, 0.6303], ["O", 0.158, 0.3283, 0.8899], ["O", 0.1328, 0.4994, 0.5956], ["O", 0.8598, 0.8662, 0.9846], ["O", 0.5176, 0.5359, 0.723]]}, "definitions": "The barrier for holes is the channel's valence edge less the insulator's, and that for electrons is the insulator's conduction edge less the channel's. By our own rule, the glass's valence edge passes over one filled level for every 20 anions, which in oxides usually puts it 0.2 to 0.7 eV under the highest, and with nitrogen can put it further. Its conduction edge passes over up to as many empty levels that are spread over fewer than ten atoms.", "run_times": ["r²SCAN and HSE06 on the channel's crystal in our DFT code (8 atoms): 40 s on 16 vCPUs (AMD EPYC).", "melt, quench and vibrations of the glass with PET-MAD, 6 runs (92 atoms): 702 to 2,034 s each on 4 vCPUs (AMD EPYC, Intel Xeon).", "r²SCAN relaxation of the glass in our DFT code, 6 runs (92 atoms): 170 to 773 s each on 16 vCPUs (AMD EPYC, Intel Xeon).", "levels of the glass in our DFT code, once with HSE06 and twice with dielectric-dependent PBE0, 6 runs (92 atoms): 469 to 843 s each on 16 vCPUs (AMD EPYC, Intel Xeon).", "melt and quench of the insulator on the channel with PET-MAD, 10 runs (206 atoms): 368 to 1,151 s each on 16 vCPUs (AMD EPYC, Intel Xeon).", "r²SCAN relaxation of the stack in our DFT code, 10 runs (206 atoms): 172 to 682 s each on 16 vCPUs (AMD EPYC, Intel Xeon)."]}